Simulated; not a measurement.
{"formula": "Sc2Ga3", "space_group": "Fdd2", "property": "optical response and colour of a metal", "method": {"name": "r²SCAN", "program": "dft", "known_error": "In our tests on 21 metals, its reflectance near 633 nm missed the measured one by 4 percentage points in the median, but by 19 to 28 in copper, TiN and AuAl₂, and in an earlier test by 38 in VN."}, "notes": ["The spectrum is that of independent particles, without local fields or spin–orbit coupling. The free electrons' damping isn't calculated, but taken as 0.1 eV. The transitions between bands are smeared by 0.1 eV, and their lifetimes, which would smooth peaks and dips, are left out.", "A reflectance is a flat surface's at normal incidence, and the colour is that of its mirror reflection in daylight. They and ε are means over polarisations. The film is free-standing and has that mean ε, and the sunlight is AM1.5G. The sphere is far smaller than the wavelength, and a value for a range is a mean over photon energy.", "The lowest plasmon is taken as the first energy at which ε₁ rises through zero with an ε₂ under 2, or under 5 if that zero is sharp. The strongest peak of energy loss can lie far higher. Over 8 eV ε₁ often grazes zero, so the plasmon can be many eV wide, and another zero could have counted. Its energy hasn't been tested against measurement."], "values": {"unscreened_plasma_energy_of_free_electrons_eV": 3.2, "least_unscreened_plasma_energy_over_polarisations_eV": 2.52, "polarisation_of_plasmon_and_onset": "along a", "lowest_plasmon_eV": 14.45, "interband_onset_eV": null, "reflectance_percent": {"450 nm": 46, "550 nm": 53, "633 nm": 57, "650 nm": 58}, "permittivity_at_633_nm": {"ε1": -3.1, "ε2": 20}, "interband_ε2": {"0.5 eV": 69, "0.75 eV": 42, "1 eV": 35, "1.25 eV": 32, "1.5 eV": 31, "2 eV": 20, "3 eV": 15, "5 eV": 12}, "plasmonic_quality_−ε1/ε2_at_633_nm": 0.15, "colour_CIELAB": {"L*": 78, "a*": 1, "b*": 7, "C*": 7}, "sunlight_absorbed_by_an_opaque_piece_percent": 42, "daylight_through_a_10_nm_film_percent": 26, "width_of_hyperbolic_range_eV": 0.0, "absorption_of_a_small_sphere_in_water_um2_per_um3": {"400 to 700 nm": 16, "700 to 1350 nm": 4.6}, "mean_interband_ε2_from_800_to_2500_nm": 38}, "structure": {"cell": {"a": 9.559, "b": 13.856, "c": 5.523}, "sites": [["Sc", "16b", 0.073, 0.1974, 0], ["Ga", "8a", 0, 0, 0.1488], ["Ga", "16b", 0.0676, 0.1175, 0.5073]], "relaxed_in": "r²SCAN", "starting_structure": "a calculated one, made by putting other elements into a structure from the Materials Project or the Crystallography Open Database and relaxing it with the learned potential PET-OMat"}, "ground_state": {"method": "r²SCAN", "program": "dft", "energy_above_hull_meV_per_atom": 19, "magnetic_order": "none"}, "notes_on_the_results": {"notes": ["The free electrons' plasma energy is 3.20 eV (3.6 along a, 2.5 along b and 3.4 along c). The plasmon is given for light polarised along a, where the crystal conducts best. That polarisation's ε₁ first rises through zero at 2.47 eV, but with an ε₂ of 14 that is too damped to count as a plasmon. The lowest zero that is sharp, or has little loss, is the plasmon at 14.45 eV.", "For light polarised along a, the ε₂ of the transitions between bands is already over 1 at 0.3 eV, the lowest energy that is looked at, so no onset is given. A clear window, in which it stays under 1 just above the plasmon, is looked for only where the plasmon lies under 5 eV.", "At 633 nm, by axis, ε is −3.8 + 20i along a, −5.6 + 21i along b and 0.13 + 20i along c. Depending on the polarisation, it reflects 58% along a, 60% along b and 54% along c, a contrast of 6 points.", "The absorption of a small sphere of it in water has no strong, clear peak between 0.5 and 5 eV, but rises to 45 μm² per μm³ by 5 eV. The sphere's plasmon needs ε₁ near −3.5 and a small ε₂.", "From 0.70 eV to 1.65 eV, ε₁ is negative for one polarisation and positive for another, and that is the widest of several such stretches. But to count as hyperbolic it has to be larger in size than ε₂ in both, and no such range is 0.05 eV wide. Within that stretch it comes nearest at 1.07 eV, where ε is −4.2 + 34i along a, 5.0 + 32i along b and −4.4 + 29i along c."]}, "run_times": {"this_property": ["r²SCAN single point with independent-particle optics (10 atoms, 375 k-points, 138 bands, k·p interpolation between the k-points): 2.4 min on 4 vCPUs (AMD EPYC)."]}}